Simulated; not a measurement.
{"formula": "Na2S2", "space_group": "P-62m", "property": "second-order optical susceptibility", "method": {"name": "r²SCAN perturbation theory to third order, for the electrons at low frequency with the ions held", "program": "The DFT code, with our own scripts for the figures over directions", "known_error": "In our tests on CdTe, ZnGeP₂, GaAs and ZnO, whose gaps in r²SCAN are under 1.5 eV, the largest entries were 1.2, 1.2, 1.35 and 3.2 times those measured with infrared light (ZnO's by Zu et al., arXiv:2304.14532), and a smaller entry was far rougher."}, "notes": ["The response has local fields but no excitons, and keeps r²SCAN's own gap, which is about 1.5 eV on its k-mesh, though a mesh can miss the band edges.", "d is half of χ⁽²⁾, in Voigt's notation with x along a and z along c. Symmetry, and Kleinman's at low frequency, gives the entries that aren't listed, and all change sign in the inverted crystal.", "A powder's d is Kurtz and Perry's root mean square over orientations, which ignores phase matching. The largest d is a size, without its sign.", "Miller's ratio is the powder's d over the cube of the mean linear susceptibility.", "The remaining notes are on the crystal's structure and ground state.", "The gap in r²SCAN is typically 20 to 30% too narrow, by our tests."], "structure": {"cell": {"a": 7.587, "c": 5.364}, "sites": [["Na", "3f", 0.3102, 0, 0], ["Na", "3g", 0.644, 0, 0.5], ["S", "2e", 0, 0, 0.3016], ["S", "4h", "1/3", "2/3", 0.1999]], "relaxed_in": "r²SCAN", "starting_structure": "a calculated one from the Materials Project"}, "values": {"powder_d_pm_per_V": 0.21, "largest_d_with_pump_and_harmonic_polarised_alike_pm_per_V": 0.3, "light_polarised_for_that_d": "along a", "d_pm_per_V": {"d11": -0.3}, "refractive_indices_for_light_polarised": {"across c": 1.715, "along c": 2.133}, "miller_ratio_pm_per_V": 0.013}, "ground_state": {"method": "r²SCAN", "program": "dft", "energy_above_hull_meV_per_atom": 0, "magnetic_order": "none"}, "run_times": {"this_property": ["r²SCAN DFPT Raman tensors and χ⁽²⁾ with their ground state (12 atoms, 45 k-points, 288-point k-mesh for the density and further k-points of its own for the field's response): 89 s on 16 vCPUs (AMD EPYC)."]}}